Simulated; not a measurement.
{"film": "amorphous In–Ga–Zn oxide (In:Ga:Zn = 5:1:3)", "defect": "one H in an oxygen vacancy", "series": "Single H atoms in oxygen vacancies in amorphous In–Ga–Zn oxide (In:Ga:Zn = 5:1:3), from site to site", "method": "Plane-wave PAW DFT in our DFT code, at the one k-point (¼, ¼, ¼) and at the film's own fixed lattice. r²SCAN found the structures, with the middle of a smooth cutoff at 330 eV in the searches and then at 540 eV. HSE06, DD-PBE0 and HISS are single points at those structures, at 510 eV. DD-PBE0 has 1/ε∞ = 0.255 of exact exchange, by the film's calculated ε∞, and HISS is a double range-separated hybrid. An even number of electrons was relaxed without spin, and then tested for a lower magnetic state in r²SCAN, but in the hybrids only at saddles with a narrow gap. \"HSE06, relaxed\" is no single point, but has each structure converged again in HSE06. At each charge DFT relaxed starting structures about the site, and for a full shell that stayed there a learned potential proposed more. The lowest form at the site was taken, which needn't be the lowest in the cell. Where hops were searched, it then settled, step by step, into any lower minimum that it reaches with its electrons kept, either over less than 0.2 eV or, if that minimum is no hop away, by a way no higher than its lowest hop. Values are for the settled form unless they say otherwise. Only forms with the H on metal were searched, and a hydroxyl beside trapped electrons may lie lower. Further electrons count as the defect's if a metal within 4.2 Å of the H has a good share of them, so their trap may be a new bond beside it. Some starts at −1 moved metals or an O by 1 to 3 Å to make room for one, and how fast such a form arises is unknown. The learned potential followed up only the first round of those starts, and only where that gave a new or lower form. A formation energy has the Fermi level at the conduction edge, counts O from ½O₂ and H from ½H₂ at rest, and has Kumagai and Oba's correction for a charge's images. A level (q/q′) is the Fermi level at which those charges tie. Levels are counted from the same method's conduction edge in the perfect cell, with its atoms at rest, so a negative one is in the gap and a positive one in the band. That edge is at Γ, from a 2×2×2 mesh. Electrons that spread over more than a quarter of the atoms are the band's, and give no value. Atoms' shares and charges, lengths and harmonic wavenumbers are r²SCAN's. A free energy adds the ideal gas and three modes for each atom that comes or goes, and no other change in the film's vibrations or edges. To see whether the glass itself had relaxed, each full shell's form was undone, with any missing O put back in the best of up to 25 holes. A form one hop away wasn't, and may include such a gain. It's the end of one of the lowest few hops, and others may end lower. In, Ga and Zn count as bonded to O within 2.65, 2.35 and 2.5 Å, and to H within 2.45, 2.2 and 2.25. A bond to O is broken or made if it passes that by 0.15 Å on both sides. Coordinates are in Å from the O, the vacant site, the H or the middle of two H.", "film's_making": "The film is modelled by 6 cubic, periodic and stoichiometric cells of 168 atoms, with no surface and no hydrogen of their own. A learned potential cooled each from a melt, at 10 K/ps from 1,900 to 700 K, at no pressure. 2 more of this film's cells were dropped for beginning to crystallise. r²SCAN relaxed the cells to zero pressure, though a cube keeps a shear stress of about 1 GPa, and aged them: it put a vacancy (neutral, and +2) or a proton at each O, or a hydride beside each metal atom, relaxed, undid that and relaxed again, and kept any form that was over 0.04 eV lower with no O–O or metal–metal bond. A wider search can still find lower ones. A sputtered or ALD film isn't made so, and its structure may differ.", "known_errors": "At 34 sites r²SCAN's search was repeated with twice the effort and another seed. Of their 60 forms, 49 kept their energy within 0.05 eV. Seven came out lower, by up to 0.4 eV (about 30% of r²SCAN's gap), and four higher, by up to 0.75. Forms in five compositions were relaxed again in cells eight times as large, in r²SCAN at the lower cutoff and with no new search. Some bare vacancies then gave their electrons to the band, and fell by 0.4 to 1.5 eV (30% of r²SCAN's gap or more), so the small cell can hold forms that a film wouldn't. They were all three neutral ones whose filled level lay within 0.3 eV of the conduction edge, three of 13 from there to 0.7, and seven of nine at +1 within 0.6, but none of 13 deeper forms. With electrons kept at the defect, 39 levels moved by 0.05 eV (root mean square; 4% of that gap), and 81 formation energies by 0.06, but 20 others, in which more than five atoms move over 0.5 Å, by 0.18 (15%). At the same structures, 16 r²SCAN levels differed in VASP by 0.04 eV, and 40 formation energies by 0.07 (root mean squares; 3 and 5% of the gap). From each method's conduction edge, 29 levels lay on average 0.57 eV higher in r²SCAN than in the RPA with G₀W₀'s edge, and 0.40 higher in HSE06 (19 and 14% of G₀W₀'s gap). DD-PBE0's and HISS's differed from the RPA's by 2 and 5% of it (root mean squares), though their gaps are 17% wider. Those tests were made before starts that rearrange the film were added at −1. With about twice the starts, that form's energy then stayed within 0.05 eV at 11 of 16 sites, fell at two, by up to 0.7 eV (about half of r²SCAN's gap), and rose at three, by up to 0.5. In cells eight times as large, 20 forms with two electrons trapped beside one H were relaxed again too. Five of the nine whose filled level lay over r²SCAN's conduction edge or within 0.3 eV of it gave them to the band, but none of 11 deeper ones. With their electrons kept, their levels moved by 0.05 eV (root mean square; 3% of r²SCAN's gap). ", "lab_check": "We found no measured thermodynamic level or formation energy of this defect in an amorphous film, so those and their trends with composition are unchecked. In crystalline ZnO, r²SCAN makes H on an O site a shallow donor, as is observed. Five of hydrogen's harmonic wavenumbers in crystalline ZnO and In₂O₃ were 5.3% from measured ones in r²SCAN (root mean square, with the stretches' anharmonicity taken out), which just misses our bar of 5%. This defect's two were 8% low and 5% high. HSE06's gap of amorphous InGaZnO₄ is 21% under measured ones, and DD-PBE0's and HISS's are 8 to 9% over.", "cell": {"atoms": "In40 Ga8 Zn24 O96", "side_Å": 13.02, "film's_density_g/cm³": 6.31}, "site": "cell 4, site 110 (In3Zn), an O that was chosen at random, apart from its cell's others", "that_O_in_the_perfect_film": {"its_metals_(and_how_many_O_each_has)": "Zn at 2.10 Å (4 O), In at 2.10 Å (5 O), In at 2.12 Å (5 O), In at 2.33 Å (6 O)", "Bader_charge_e": -1.31, "electron's_potential_energy_over_the_mean_at_O_eV": -0.1, "atoms_within_3.5_Å_xyz": "O 0.00 0.00 0.00; Zn 0.30 1.64 1.28; In -1.09 -1.01 1.49; In -0.79 0.55 -1.89; In 1.42 -1.55 -1.00; O 0.23 0.41 2.80; O 0.83 -0.48 -2.74; O -0.05 -3.02 -0.56; O 2.07 -2.19 0.90; O -0.08 2.67 -1.82; O 1.54 2.82 0.50; O -2.56 1.44 -1.43; O -1.58 2.52 1.41; O -2.63 -2.00 0.45; O -1.81 -1.33 -2.59; O -0.03 -2.51 2.43"}, "cell's_gap_eV": {"r²SCAN": 1.19, "HSE06": 2.26, "DD-PBE0": 3.0, "HISS": 3.17, "HSE06, relaxed": 2.32}, "calculated_static_permittivity_in_the_correction": 14.3, "charges": [{"charge": "+1", "starting_structures": "27", "hydrogen_is": "H on metal", "hydrogen": [{"nearest_O_Å": 2.787, "its_metals": "In at 1.85 Å (4 O), In at 2.17 Å (5 O)", "Bader_charge_e": -0.47}], "from_the_chosen_site_Å": 0.56, "film's_change": {"furthest_move": "O by 2.09 Å", "move_over_0.5_Å": "8 O, 4 Zn and 1 In", "bonds_broken": "6 In–O and 4 Zn–O", "bonds_made": "5 In–O and 4 Zn–O"}, "atoms_within_3.5_Å_xyz": "H 0.00 0.00 0.00; In -0.27 0.63 -1.72; In -0.63 -1.10 1.75; Zn 0.76 2.14 1.55; O 0.57 0.57 2.67; In 2.06 -1.61 -1.00; O 2.80 -0.36 0.47; O -2.06 -1.99 0.49; O 1.34 -0.38 -2.61; O -2.01 1.67 -1.58; O 1.07 -2.28 1.88; O -1.30 -1.16 -2.64; O 0.52 -2.99 -0.89; O -2.37 0.11 2.16; O -1.12 2.77 1.27; O 0.48 2.74 -1.91; O 2.12 2.69 0.44; In 2.23 -0.69 2.60", "H's_wavenumbers_cm⁻¹": [1419, 666, 581], "formation_energy_eV": {"r²SCAN": 2.82, "HSE06": 2.9, "DD-PBE0": 3.23, "HISS": 3.6, "HSE06, relaxed": 2.93}, "of_which_the_images'_correction_in_r²SCAN_eV": 0.04, "a_lower_form_one_hop_away": {"hop": "from H on metal to a hydroxyl", "barrier_in_r²SCAN_eV": 0.98, "formation_energy_eV": {"r²SCAN": 1.71, "HSE06": 1.65, "DD-PBE0": 1.99, "HISS": 2.44, "HSE06, relaxed": 1.69}}, "to_add_for_a_free_energy_eV": {"note": "Those two gases can't be in equilibrium together. In H₂, water sets a far lower potential for O, which wasn't calculated."}}, {"charge": "0", "starting_structures": "4, of which 1 gave electrons to the conduction band", "hydrogen_is": "H on metal", "hydrogen": [{"nearest_O_Å": 2.587, "its_metals": "In at 1.85 Å (4 O)", "Bader_charge_e": -0.45}], "trapped_electrons": {"of_the_highest_filled_level": "In with 4 O has 18% (and gains 0.34 e), In with 4 O has 18% (and gains 0.34 e)", "closest_of_those_metals": "In–In at 3.43 Å, against 3.73 in the perfect film"}, "from_the_chosen_site_Å": 2.31, "film's_change": {"furthest_move": "Zn by 0.60 Å", "move_over_0.5_Å": "1 Zn and 1 O", "bonds_broken": "1 In–O", "bonds_made": "1 In–O and 1 Zn–O"}, "trapped_electrons'_Kohn–Sham_level_eV": {"r²SCAN": -0.33, "HSE06": -0.89, "DD-PBE0": -1.59, "HISS": -1.49}, "formation_energy_eV": {"r²SCAN": 5.43, "HSE06": 5.37, "DD-PBE0": 5.38, "HISS": 5.78}}, {"charge": "−1", "starting_structures": "59, of which 48 gave electrons to the conduction band, 4 went to another place or bonding and 2 trapped their charge elsewhere in the film", "hydrogen_is": "H on metal", "hydrogen": [{"nearest_O_Å": 2.626, "its_metals": "In at 1.83 Å (4 O)", "Bader_charge_e": -0.45}], "trapped_electrons": {"of_the_highest_filled_level": "In with 4 O has 15% (and gains 0.63 e), In with 4 O has 13% (and gains 0.53 e)", "closest_of_those_metals": "In–In at 2.90 Å, against 3.73 in the perfect film"}, "from_the_chosen_site_Å": 2.48, "film's_change": {"furthest_move": "Zn by 0.58 Å", "move_over_0.5_Å": "1 Zn, 1 O and 1 In", "bonds_broken": "1 In–O", "bonds_made": "1 In–O and 1 Zn–O"}, "atoms_within_3.5_Å_xyz": "H 0.00 0.00 0.00; In -0.47 -1.08 1.40; Zn -1.71 1.79 0.32; O -2.13 0.35 1.50; O 1.58 -1.64 1.52; O 0.26 -2.66 -0.79; O -0.53 2.66 -0.85; O 1.66 1.64 1.69; In 2.18 -1.96 -0.67; O 2.98 -0.07 -0.69; O -1.92 -2.48 0.78; In -3.07 -0.99 -0.17; In -0.36 -1.96 -2.60; In 1.26 3.10 0.21; Zn 2.34 -0.06 2.43; O 1.53 -0.99 -2.95", "H's_wavenumbers_cm⁻¹": [1402, 729, 521], "trapped_electrons'_Kohn–Sham_level_eV": {"r²SCAN": -0.41, "HSE06": -1.05, "DD-PBE0": -1.75, "HISS": -1.65, "HSE06, relaxed": -1.08}, "formation_energy_eV": {"r²SCAN": 5.33, "HSE06": 4.96, "DD-PBE0": 4.65, "HISS": 4.98, "HSE06, relaxed": 4.92}, "of_which_the_images'_correction_in_r²SCAN_eV": 0.09, "to_add_for_a_free_energy_eV": {"note": "Those two gases can't be in equilibrium together. In H₂, water sets a far lower potential for O, which wasn't calculated."}}], "level_(+1/−1)_from_the_conduction_edge_eV": {"r²SCAN": 1.26, "HSE06": 1.03, "DD-PBE0": 0.71, "HISS": 0.69, "HSE06, relaxed": 1.0}, "that_level_with_the_lower_forms_one_hop_away_eV": {"r²SCAN": 1.81, "HSE06": 1.66, "DD-PBE0": 1.33, "HISS": 1.27, "HSE06, relaxed": 1.62}, "stable_charge_at_the_conduction_edge,_before_any_hop": {"r²SCAN": "+1", "HSE06": "+1", "DD-PBE0": "+1", "HISS": "+1", "HSE06, relaxed": "+1"}, "those_methods_agree_on_it": true, "formation_energy_of_this_site's_vacancy_with_no_H,_before_any_settling_elsewhere,_by_charge_eV": {"+2": {"r²SCAN": 2.51, "HSE06": 2.79, "DD-PBE0": 3.47, "HISS": 4.03, "HSE06, relaxed": 2.81}, "0": {"r²SCAN": 3.52, "HSE06": 3.23, "DD-PBE0": 3.25, "HISS": 3.57, "HSE06, relaxed": 3.22}}, "energy_of_filling_it_from_H₂,_for_each_H,_with_electrons_at_the_conduction_edge_eV": {"from charge 0 to +1": {"r²SCAN": -0.7, "HSE06": -0.33, "DD-PBE0": -0.02, "HISS": 0.03, "HSE06, relaxed": -0.29}, "from charge +2 to +1": {"r²SCAN": 0.32, "HSE06": 0.11, "DD-PBE0": -0.24, "HISS": -0.42, "HSE06, relaxed": 0.13}}, "notes": ["At charge +1, the film doesn't go back once the defect is undone, but in r²SCAN stays 0.26 eV over where it began.", "At charge 0, in relaxed HSE06, the electrons lie in the conduction band, so there is no value.", "At charge 0, in r²SCAN, the highest filled level lies over the conduction edge or within 0.6 eV of it, so in a larger cell the band may take its electrons.", "At charge 0, the program warns of unconfirmed_state in HSE06, DD-PBE0 and HISS.", "At charge 0, the program warns of gap_may_close in relaxed HSE06.", "At charge 0, relaxing in HSE06 led to another structure, with a move of 2.5 Å, so that has no value."], "note_on_the_runs": "A run of rough relaxations has up to four, with the time of all and the steps of the longest.", "run_times": ["rough r²SCAN relaxations of a search, in our DFT code, 20 runs (168 atoms): 54 to 449 s each on 8 vCPUs (AMD EPYC, Intel Xeon).", "relaxations with a learned potential, and not DFT (168 atoms): 6 s on one shared H100.", "rough r²SCAN relaxations of a search, in our DFT code, 17 runs (168 atoms): 90 to 2,136 s each on 4 vCPUs (AMD EPYC, Intel Xeon).", "r²SCAN relaxation and single point, in our DFT code, 5 runs (168 atoms): 166 to 1,034 s each on 8 vCPUs (AMD EPYC, Intel Xeon).", "single points in HSE06, DD-PBE0, HISS, with the search for lower states, in our DFT code (168 atoms): 751 s on 16 vCPUs (AMD EPYC).", "HSE06 relaxation and single point, in our DFT code (168 atoms): 553 s on 16 vCPUs (AMD EPYC).", "r²SCAN force constants by finite differences, in our DFT code, 3 runs (168 atoms): 161 to 413 s each on 8 vCPUs (AMD EPYC, Intel Xeon).", "single points in HSE06, DD-PBE0, HISS, with the search for lower states, in our DFT code, 2 runs (168 atoms): 62 to 190 s each on one H100.", "HSE06 relaxation and single point, in our DFT code, 2 runs (168 atoms): 27 to 79 s each on one H100.", "the molecule O₂ in each method, in our DFT code (2 atoms): 43 s on one H200.", "the molecule H₂ in each method, in our DFT code (2 atoms): 44 s on one H200.", "rough r²SCAN relaxations of a search, in our DFT code (168 atoms): 12 s on one H200.", "r²SCAN relaxation and single point, in our DFT code (168 atoms): 15 s on one H200.", "single points in HSE06, DD-PBE0, HISS, with the search for lower states, in our DFT code (168 atoms): 44 s on one H200.", "HSE06 relaxation and single point, in our DFT code (168 atoms): 25 s on one H200.", "single points in r²SCAN, HSE06, DD-PBE0, HISS, with the search for lower states, in our DFT code (168 atoms): 146 s on one H200.", "single points in HSE06, with the search for lower states, in our DFT code (168 atoms): 41 s on one H200."]}